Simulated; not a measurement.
{"formula": "Ag2GaAlO4", "space_group": "P-3m1", "property": "dielectric response", "method": {"name": "r²SCAN perturbation theory, at 0 K", "program": "dft", "known_error": "In our tests against measurements, in r²SCAN, electronic permittivities over 5, in transition metals' compounds, were typically 16% too high (12 crystals), and static ones under 20 in those compounds were 13% off (10, mostly measured at room temperature)."}, "notes": ["In our tests on crystals that have gaps under 1.5 eV and no Pb or Bi, the electronic permittivity was up to 40% off.", "The indices and the reflectance, at normal incidence, hold well below the gap and above the vibrations, and the polarisability is by Clausius and Mossotti's relation. A single permittivity is a mean over directions, and the single index and the reflectance follow from the mean electronic permittivity. The principal indices are listed lowest first, and the birefringence is their spread.", "Tensors have x along a and y in the plane of a and b, and a Born tensor is that of the atom at its site's listed position, with a row for each direction of the field. An element's sites are numbered in the structure's order.", "The listed frequencies are harmonic, at Γ and transverse, with each degenerate set given once. Stability away from Γ wasn't calculated.", "The remaining notes are on the crystal's structure and ground state.", "r²SCAN puts Cu's and Ag's filled d levels too high, so such a compound's gap is typically 0.8 to 1.5 eV too narrow, and can close."], "values": {"static_permittivity": 10.3, "electronic_permittivity": 5.45, "ionic_permittivity": 4.89, "refractive_index": 2.33, "principal_refractive_indices": [2.268, 2.366, 2.366], "birefringence": 0.098, "reflectance_below_the_gap": 0.16, "electronic_polarisability_Å3_per_formula_unit": 13.1, "static_permittivity_tensor": [[11.4, 0, 0], [0, 11.4, 0], [0, 0, 8.22]], "electronic_permittivity_tensor": [[5.6, 0, 0], [0, 5.6, 0], [0, 0, 5.15]], "born_charges_e": [{"site": "Ag", "mean": 1.17, "tensor": [[0.82, 0, 0], [0, 0.82, 0], [0, 0, 1.87]]}, {"site": "Ga", "mean": 3.2, "tensor": [[3.4, 0, 0], [0, 3.4, 0], [0, 0, 2.8]]}, {"site": "Al", "mean": 3.15, "tensor": [[3.16, 0, 0], [0, 3.16, 0], [0, 0, 3.15]]}, {"site": "O1", "mean": -2.19, "tensor": [[-2.11, 0, 0], [0, -2.11, 0], [0, 0, -2.35]]}, {"site": "O2", "mean": -2.16, "tensor": [[-1.99, 0, 0], [0, -1.99, 0], [0, 0, -2.49]]}], "infrared_active_frequencies_cm-1": [39, 90, 236, 351, 380, 448, 584, 744], "permittivity_that_each_adds": [0.03, 0.57, 0.0, 0.04, 1.61, 1.66, 0.9, 0.08], "other_optical_frequencies_cm-1": [57, 193, 373, 407, 688, 722], "highest_polar_longitudinal_frequency_cm-1": 792}, "structure": {"cell": {"a": 2.931, "c": 12.348}, "sites": [["Ag", "2d", "1/3", "2/3", 0.253], ["Ga", "1a", 0, 0, 0], ["Al", "1b", 0, 0, 0.5], ["O", "2d", "1/3", "2/3", 0.0827], ["O", "2d", "1/3", "2/3", 0.4238]], "relaxed_in": "r²SCAN", "starting_structure": "a calculated one from the Open Quantum Materials Database"}, "ground_state": {"method": "r²SCAN", "program": "dft", "energy_above_hull_meV_per_atom": 8, "magnetic_order": "none"}, "notes_on_the_results": {"notes": ["Of the 4.89 that the ions add to the mean permittivity, 1.66 comes from the vibration at 448 cm⁻¹ (kinetic energy 52% Al and 48% O), 1.61 from that at 380 cm⁻¹ (71% O and 29% Ga) and 0.90 from that at 584 cm⁻¹ (76% O and 13% Ga). The lowest vibration that adds 0.1 or more is at 90 cm⁻¹ (39% Ag, 26% O, 23% Al and 12% Ga), and adds 0.57. The polar vibrations' mean frequency, weighted by what each adds and taken over inverse squares, is 229 cm⁻¹. That leaves out those under 90 cm⁻¹, which together add only 0.03.", "The lowest optical vibration's kinetic energy is 40% Ga, 38% O and 18% Al, and the highest one's 62% O and 34% Al.", "The structure's symmetry forbids piezoelectricity."]}, "run_times": {"this_property": ["r²SCAN DFPT Γ-point phonons, permittivity and Born charges with their ground state (8 atoms, 225 k-points, 384-point k-mesh for the field's response in a reduced basis): 2.1 min on 16 vCPUs (AMD EPYC)."]}}